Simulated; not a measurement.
{"title": "Y dissolved in Os", "series": ["Guests in Os, on the host's site", "Y in elemental metals, on the host's site"], "method": "Plane-wave PAW DFT in our DFT code, in a neutral periodic cell of the ideal crystal, of fixed size, at 0 K, with no zero-point energy or spin–orbit coupling. The learned potential PET-OMat-S 1.0 proposed starting structures, and gives none of the values. r²SCAN relaxed them with quicker settings: a 3×3×2 k-mesh, a smearing of 0.2 eV, coarser grids, larger cores for a host's late metals, and plane waves that fade out around 390 eV. r²SCAN's energies are single points at those structures, on a 6×6×5 mesh (interpolated from a coarser one) with that cutoff at 570 eV and a search for lower electronic and magnetic states, and are extrapolated from a smearing of 0.1 eV to none. PBEsol, RPBE and optB86b-vdW gave single points on the coarse mesh, with spin only where r²SCAN has moments and with those structures stretched to each one's own lattice, and take r²SCAN's correction for the mesh.", "definitions": "A solution energy is that of putting one guest atom in the crystal, and is positive where that costs energy. The guest comes from hexagonal close-packed Y. A removed host atom joins the host. A relaxation volume is by how much the defect would swell the crystal at a fixed shape (which the bulk modulus also assumes), from the cell's pressure. The strain energy is roughly what that swelling would take off the solution energy, and hasn't been taken off. A route's highest saddle includes the making of any vacancy, and so is its activation energy in equilibrium, along its easiest direction. Routes and sites that aren't listed aren't compared, and may be lower.", "known_errors": "These solution energies haven't been checked against measurements. In metals, solutes' activation energies by vacancies were on average 6% off the measured ones, and their differences 74%. That misses our mark for the differences. In tests, a final mesh 1.6 times as dense moved 9 solution energies by 0.03 eV on average (0.9% of their size, and 0.06 eV at most). Cells of twice the size moved 15 solution energies by 0.05 eV on average (1.4% of their size, and 0.19 eV at most). VASP in our DFT code's place moved 9 solution energies by 0.01 eV on average (0.3% of their size, and 0.03 eV at most).", "host": {"name": "Os", "structure": "hexagonal close-packed", "space_group": "P6_3/mmc (194)", "r²SCAN lattice constants, Å": [2.738, 2.738, 4.318], "r²SCAN bulk modulus, GPa": 427, "supercell": "96 sites, at least 10.95 Å from their images"}, "sites": {"on the Os site": {"solution energy, eV": {"r²SCAN": 2.11, "PBEsol": 2.11, "RPBE": 2.07, "optB86b-vdW": 1.83}, "agreement": "r²SCAN, PBEsol, RPBE and optB86b-vdW put it from 1.83 to 2.11 eV, a spread of 13% of r²SCAN's value.", "in r²SCAN": {"guest's nearest atoms' distances, Å": {"Os": [2.77, 2.77, 2.77, 2.77, 2.77, 2.77, 2.82, 2.82, 2.82, 2.82, 2.82, 2.82]}, "guest's Bader charge, e": 1.51, "guest's Bader volume, Å³": 11.0, "guest's moment, μB": 0.0, "relaxation volume, Å³": 8.8, "those distances in the perfect crystal, Å": {"Os": [2.68, 2.68, 2.68, 2.68, 2.68, 2.68, 2.74, 2.74, 2.74, 2.74, 2.74, 2.74]}, "guest's distance from the site, Å": 0.0, "largest move of a host atom, Å": 0.09, "strain energy of the fixed cell, eV": 0.08, "atoms around the guest (x y z from it, Å)": "Os 1.41 -0.81 -2.24; Os 1.41 -0.81 2.24; Os -1.41 -0.81 2.24; Os -1.41 -0.81 -2.24; Os 0.00 1.63 -2.24; Os 0.00 1.63 2.24; Os 1.41 -2.44 0.00; Os 2.82 0.00 0.00; Os -1.41 2.44 0.00; Os -1.41 -2.44 0.00; Os -2.82 0.00 0.00; Os 1.41 2.44 0.00"}}}, "compared": {"each route's highest saddle over the guest on its lowest site, eV": {"by vacancies": {"r²SCAN": 5.39, "PBEsol": 5.66, "RPBE": 5.04, "optB86b-vdW": 5.38}}}, "run_times": ["r²SCAN relaxation of the perfect supercell, in our DFT code (96 atoms): 90 s on 16 vCPUs (AMD EPYC).", "r²SCAN single points at the full cutoff, on the fine mesh with a search for lower electronic states, and on the coarse mesh, in our DFT code (96 atoms): 1,762 s on 16 vCPUs (AMD EPYC).", "single points in PBEsol, RPBE, optB86b-vdW, in our DFT code (96 atoms): 238 s on 8 vCPUs (AMD EPYC).", "relaxations of a reference crystal or molecule in each functional, in our DFT code, 4 runs (2 atoms): 12 to 21 s each on 8 vCPUs (AMD EPYC, Intel Xeon).", "a search for single sites' forms with the learned potential PET-OMat-S 1.0, which only proposes structures (96 atoms): 45 s on 4 vCPUs (AMD EPYC).", "r²SCAN relaxations of one site, in our DFT code (96 atoms): 145 s on 8 vCPUs (AMD EPYC 9755).", "r²SCAN single points at the full cutoff, on the fine mesh with a search for lower electronic states, and on the coarse mesh, in our DFT code (96 atoms): 41 s on one H100.", "single points in PBEsol, RPBE, optB86b-vdW, in our DFT code (96 atoms): 13 s on one H100."]}